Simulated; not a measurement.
{"formula": "ZnSc2GeO6", "space_group": "R3", "property": "band gap", "method": {"name": "HSE06, without phonons or spin–orbit coupling, but for the values that name the coupling", "program": "dft", "known_error": "In our tests on crystals other than halides to which it gave 4 to 6 eV, HSE06 missed 14 measured band gaps by 0.4 eV on average, nearly always too narrow, and 28 edges of absorption by as much, either way."}, "notes": ["HSE06's band edges were sought on its k-mesh, at points where the ground state's bands lie at or near their edges, and where its own levels pointed to a narrower gap. So a place that symmetry doesn't fix is usually taken from those bands, and is only rough.", "Coordinates of k are in the reciprocal axes of the conventional cell."], "values": {"band_gap_eV": 5.28, "gap_type": "indirect", "valence_top_at": "near k = (0, 0, 0.35)", "conduction_bottom_at": "Γ", "least_direct_gap_eV": 5.33, "least_direct_gap_at": "Γ", "band_gap_with_spin_orbit_eV": 5.28}, "structure": {"cell": {"a": 5.185, "c": 13.893}, "sites": [["Zn", "3a", 0, 0, 0], ["Sc", "3a", 0, 0, 0.2218], ["Sc", "3a", 0, 0, 0.729], ["Ge", "3a", 0, 0, 0.5212], ["O", "9b", 0.0349, 0.3376, 0.1233], ["O", "9b", 0.0447, 0.6617, 0.2818]], "relaxed_in": "r²SCAN", "starting_structure": "a calculated one from the Alexandria database"}, "ground_state": {"method": "r²SCAN", "program": "dft", "energy_above_hull_meV_per_atom": 63, "band_gap_eV": 4.13, "magnetic_order": "none"}, "notes_on_the_results": {"notes": ["At their nearest, the two edges' k-points lie 0.16 Å⁻¹ apart.", "Spin–orbit coupling doesn't change the gap in r²SCAN on this structure, and so is taken not to change HSE06's."]}, "run_times": {"this_property": ["HSE06 single point with band energies (10 atoms, 4×4×4 k-mesh, bands at 2 k-points): 18 s on 16 vCPUs (AMD EPYC).", "r²SCAN+SOC single point with band energies (10 atoms, 98 k-points, with a search for the band edges over many further k-points): 15 s on 16 vCPUs (AMD EPYC).", "Together these used 8.8 vCPU-minutes.", "Of these, the runs added for a study of the band edges with spin–orbit coupling (methods run: r²SCAN+SOC) used 4.0 vCPU-minutes.", "A calculation may also rest on runs that weren't added for it."]}}